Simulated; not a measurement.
{"formula": "Ba6P3O", "space_group": "Cmc2_1", "property": "band gap", "method": {"name": "HSE06, without phonons or spin–orbit coupling", "program": "dft", "known_error": "In our tests HSE06 left no gap in two magnets that are measured to have one of about 1 eV or more."}, "notes": ["The calculation keeps the crystal's symmetry, so it could miss a gap that needs orbitals or charges to order, or atoms to pair.", "The remaining notes are on the crystal's structure and ground state.", "r²SCAN+rVV10 can give a metal moments that are too large, or that the real one lacks, and can choose the wrong order."], "caution": "The crystal's structure or ground state is in some doubt; see the notes after the results.", "values": {"band_gap_eV": 0.0}, "structure": {"cell": {"a": 12.426, "b": 15.492, "c": 7.507}, "sites": [["Ba", "4a", 0, 0.0365, 0], ["Ba", "4a", 0, 0.212, 0.4844], ["Ba", "8b", 0.1515, 0.2607, 0.9964], ["Ba", "8b", 0.1534, 0.4837, 0.4661], ["P", "4a", 0, 0.3796, 0.7447], ["P", "8b", 0.1817, 0.1051, 0.6967], ["O", "4a", 0, 0.1787, 0.1475]], "relaxed_in": "r²SCAN+rVV10", "starting_structure": "a calculated one from the Alexandria database"}, "ground_state": {"method": "r²SCAN+rVV10", "program": "dft", "energy_above_hull_meV_per_atom": 58, "band_gap_eV": 0.0, "magnetic_order": "ferromagnetic", "kind_of_order_is_decided_in_this_method": false}, "notes_on_the_results": {"notes": ["The valence and conduction bands overlap, by at least 0.25 eV.", "It isn't counted as a half-metal in HSE06: the minority spin has a gap of 1.56 eV, but the Fermi level lies at or beyond its upper edge.", "The remaining notes are on the crystal's structure and ground state.", "The magnetic order is undecided, since no order with opposed spins was tried."]}, "run_times": {"this_property": ["HSE06 single point with band energies (20 atoms, 16 k-points, bands at 3 k-points, spin-polarised): 7.1 min on 32 vCPUs (AMD EPYC)."]}}